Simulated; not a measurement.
{"formula": "Ni2RhZn2", "space_group": "C2/m", "property": "electric field gradients and quadrupole couplings", "method": {"name": "r²SCAN", "program": "our DFT code", "known_error": "In our tests on 74 crystals, 83 quadrupole couplings of various elements lay typically 10% from the measured ones, and within 25% four times in five, though small ones can be far off."}, "notes": ["The gradients are for atoms at rest. Vzz is the tensor's principal value of largest size. A coupling is the size of eQVzz/h, for the isotope's tabulated quadrupole moment Q (Stone, IAEA, INDC(NDS)-0833, 2021).", "The gradient at Ni is less sure than the known error says. In our repeats of gradients over 0.3 × 10²¹ V/m² that passed our other checks, our DFT code's and VASP's sizes differed by over a quarter at 17 of 48 sites of Ni and 12 of 44 of Ir, against 4% of all others."], "caution": "Some of these results are doubtful; see the notes after them.", "structure": {"cell": {"a": 8.048, "b": 3.699, "c": 5.724, "beta": 134.48}, "sites": [["Ni", "4i", 0.1958, 0, 0.5934], ["Rh", "2a", 0, 0, 0], ["Zn", "4i", 0.4086, 0, 0.2078]], "relaxed_in": "r²SCAN", "starting_structure": "a calculated one from the Alexandria database"}, "values": {"sites": {"Ni": {"Vzz_1e21_V_per_m2": -2.13, "asymmetry": 0.97, "isotope": "61Ni", "quadrupole_coupling_size_MHz": 8.33, "highest_NQR_line_MHz": 4.77}, "Rh": {"Vzz_1e21_V_per_m2": -2.58, "asymmetry": 0.3}, "Zn": {"Vzz_1e21_V_per_m2": 2.66, "asymmetry": 0.35, "Vzz_axis": "at 64° to its shortest bond (to Ni)", "isotope": "67Zn", "quadrupole_coupling_size_MHz": 7.85, "highest_NQR_line_MHz": 2.3}}}, "ground_state": {"method": "r²SCAN", "program": "our DFT code", "energy_above_hull_meV_per_atom": 117, "magnetic_order": "none"}, "notes_on_the_results": {"notes": ["At Ni and Rh, a coarser mesh of k-points may change the gradient by up to a quarter, or by 0.04 × 10²¹ V/m² where it is small.", "Where the asymmetry is near 1, Vzz's sign and axis say little."]}, "run_times": {"this_property": ["Our DFT code, r²SCAN single point with electric field gradients, 2 runs (5 atoms): 19 s (6,600 k-points) and 24 s (3,072 k-points) on 16 vCPUs."]}}